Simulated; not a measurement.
{"material": "amorphous SiO₂/largely crystalline HfO₂ with an oxide layer of 75% Ge and 25% Be", "family": "dipole layers between amorphous silica and largely crystalline hafnia", "design": {"dopant": "Ge", "codopant": "Be", "share": 25}, "added_cations_1e14_per_cm2": {"Be": 1.81, "Ge": 5.44}, "method": "Learned potentials made this structure. NEP89 quenched the two films, and PET-MAD relaxed them, and then, with every mass set to 25 u, melted the middle of the stack at 5000 K, held it at 3200 K for 4.5 ps, cooled it to 1400 K in 9 ps and then to 100 K, and relaxed it. r²SCAN at 500 eV (PAW, Γ point, dipole correction) then relaxed it for up to 12 steps, towards 0.12 eV/Å. Atoms tagged 0 stayed where the potentials put them, and those tagged 2 moved as one body. The undoped stacks' and crystalline oxides' values were calculated beforehand in the DFT code, with the same PAW files. A threshold shift is the vacuum step of a blank, which is the same stack with a layer of HfO₂, less this stack's.", "check_against_measurements": "This method missed its check: for six elements, differences between mean shifts were 0.32 V off, where 0.25 was allowed and predicting no change gives 0.44. That supports a large change's direction, and not its size. The other quantities are unchecked. No measured shift was compared for Be. No measured shift was compared for Ge.", "limits": "There is no silicon channel, gate metal or fixed charge, and the layer was put at the interface by hand. The potentials have no explicit long-range electrostatics. PET-MAD's energies favour large dipoles more than r²SCAN's do, so it probably exaggerates differences between layers. The slab's free faces can set its gap. The melt's height is fixed by an assumed volume for each oxide, which the added thickness mostly repeats.", "note": "This is one small glass. Its step scatters from glass to glass by 0.6 to 1.2 V, depending on the layer, so only the mean of many is a prediction. A state's shares are as the DFT code divides it among the atoms, and another division would give other shares.", "zero_of_the_shifts": "The blank only adds HfO₂ to HfO₂, which should shift nothing, yet its vacuum step lies 0.26 ± 0.05 V from that of the stack with no layer, for an unknown cause. So the zero of these shifts is unsure by about that much, and those from the blank were mostly more negative than the measured ones. This layer's mean shift is negative from the blank and positive from the stack with no layer, so the calculation doesn't show which way it moves a threshold.", "threshold_shift_of_all_cells_V": {"mean": -0.013, "standard_error": 0.083, "cells": 125, "mean_from_the_stack_with_no_layer": 0.26}, "r2SCAN": {"vacuum_step_hafnia_less_silica_eV": -1.155, "slab_gap_eV": 3.096, "highest_filled_state_shares": {"Si": 0.04, "O": 0.94, "Hf": 0.0, "Ge": 0.0, "Be": 0.01}, "lowest_empty_state_shares": {"Si": 0.09, "O": 0.54, "Hf": 0.0, "Ge": 0.37, "Be": 0.0}, "threshold_shift_V": -0.45, "largest_force_left_eV_per_angstrom": 0.086, "dopants": {"Be": {"effective_coordination_number": 2.99, "oxygen_bond_angstrom": 1.537, "share_of_its_oxygens_on_Si": 0.5, "share_of_its_oxygens_on_Hf": 0.33}, "Ge": {"effective_coordination_number": 3.97, "oxygen_bond_angstrom": 1.766, "share_of_its_oxygens_on_Si": 0.55, "share_of_its_oxygens_on_Hf": 0.25}}, "Si_O_Si_bridges": 40, "oxygens_on_one_Si": 16, "O_O_bonds": 0}, "structure_from_the_learned_potentials": {"cell_angstrom": [10.5, 10.5, 29.0], "elements": "Si Si O O Si O O Si O Si Si Si O O O O Si Si O O O O Si O O O O O Si O Si O O O O O Si O Si O Si O O O O O O O O O Si O Si Si Si Si O Si O O O O O Si Si O O O O O O Si O Hf O Hf O O O O O O O O O Hf O Hf Hf O O O O O O Hf Hf O Hf Hf O O O O O O Hf Hf O Hf Hf Hf O O Hf O Hf O O Hf O Hf O O Hf Hf O Hf O O O O O O Hf O O O O Hf O Hf O O O O Ge O O O O O O O Be Ge Be O Ge Ge O Ge O O Ge O", "tags": "0110000100011010001011010101101001010110101110000001011100011110110101012221211111212112122112121111211222211121222122222222121122211122112211111111111111111111111111", "positions_angstrom": [[4.136, 7.156, 6.45], [1.912, 4.384, 15.533], [7.676, 2.033, 10.892], [8.192, 3.64, 8.768], [0.783, 10.255, 6.102], [3.46, 0.611, 9.134], [5.888, 6.121, 8.669], [7.198, 5.311, 12.005], [10.328, 5.417, 8.047], [1.398, 2.364, 6.596], [1.23, 7.497, 6.021], [10.36, 0.038, 13.336], [7.234, 6.691, 11.12], [1.045, 3.868, 6.172], [7.64, 2.789, 13.602], [9.166, 0.664, 8.967], [3.33, 0.616, 7.527], [4.938, 7.411, 9.066], [9.554, 9.341, 14.074], [4.761, 0.127, 6.988], [5.844, 1.362, 12.86], [0.719, 7.244, 14.354], [5.347, 4.935, 7.647], [1.308, 9.978, 12.955], [4.253, 4.158, 8.556], [4.192, 0.127, 16.497], [7.31, 9.97, 7.203], [1.458, 6.594, 9.908], [8.552, 7.672, 10.955], [4.71, 5.647, 6.331], [8.636, 3.379, 10.274], [0.608, 2.029, 7.977], [0.932, 1.259, 5.467], [1.547, 1.319, 10.54], [3.703, 7.352, 8.009], [3.416, 5.094, 10.934], [5.804, 9.42, 7.271], [6.165, 4.028, 11.726], [2.774, 6.597, 10.923], [8.168, 1.87, 6.822], [0.927, 2.425, 9.533], [9.794, 10.191, 6.698], [0.5, 3.491, 16.018], [3.915, 2.54, 10.738], [6.407, 7.092, 15.871], [0.265, 6.257, 5.578], [1.03, 7.616, 7.651], [5.348, 8.243, 6.203], [2.071, 10.156, 7.12], [5.714, 8.797, 8.775], [7.937, 3.423, 7.195], [10.114, 2.856, 10.33], [8.584, 0.428, 7.445], [3.166, 1.095, 10.617], [3.445, 3.878, 9.925], [7.401, 6.057, 15.117], [6.418, 3.913, 7.018], [10.377, 4.962, 6.485], [2.784, 7.264, 5.593], [4.122, 7.448, 10.452], [1.996, 4.946, 14.079], [8.538, 4.547, 11.373], [7.028, 5.655, 13.558], [0.256, 6.779, 8.816], [6.724, 2.583, 12.258], [9.4, 7.48, 12.314], [2.973, 2.084, 6.897], [9.448, 7.376, 9.611], [0.846, 8.879, 5.251], [7.937, 9.207, 10.733], [8.918, 4.305, 6.24], [9.782, 7.713, 13.926], [3.59, 0.346, 23.685], [10.21, 7.344, 22.222], [6.076, 2.095, 21.921], [1.036, 7.267, 17.739], [6.073, 5.594, 21.929], [5.143, 5.358, 18.046], [5.017, 2.175, 18.146], [10.01, 3.971, 20.046], [8.775, 6.889, 14.907], [7.587, 1.966, 17.763], [0.824, 9.092, 21.929], [5.458, 2.36, 15.609], [0.822, 5.595, 21.935], [0.849, 10.412, 18.12], [1.876, 8.646, 19.016], [2.297, 2.095, 23.313], [6.398, 3.666, 17.499], [8.838, 3.843, 23.69], [8.799, 2.1, 21.726], [7.551, 0.424, 19.87], [10.057, 0.205, 19.843], [3.552, 2.101, 21.729], [2.485, 3.61, 19.009], [10.209, 3.844, 22.218], [3.661, 2.13, 19.628], [1.804, 6.011, 19.155], [0.718, 4.166, 18.254], [8.839, 2.119, 19.45], [6.074, 9.093, 21.926], [1.845, 1.165, 16.539], [9.939, 5.785, 18.014], [3.55, 9.092, 21.733], [3.588, 3.844, 23.688], [8.796, 5.593, 21.733], [2.296, 5.593, 23.318], [3.642, 9.201, 19.651], [3.598, 9.012, 14.313], [8.687, 9.046, 19.436], [2.295, 9.093, 23.317], [6.235, 0.44, 18.399], [8.838, 0.347, 23.68], [8.837, 7.344, 23.692], [7.545, 9.092, 23.314], [3.15, 3.406, 15.991], [10.213, 0.344, 22.213], [6.397, 3.843, 23.739], [3.547, 5.593, 21.732], [7.546, 2.095, 23.31], [3.587, 7.343, 23.686], [4.962, 0.345, 22.215], [6.399, 0.346, 23.739], [1.147, 3.842, 23.745], [3.663, 5.428, 19.571], [7.544, 5.593, 23.316], [7.347, 4.723, 16.076], [8.708, 5.746, 19.6], [1.15, 0.345, 23.74], [1.147, 7.346, 23.749], [6.396, 7.345, 23.742], [9.834, 0.474, 16.619], [10.487, 2.243, 18.287], [4.841, 0.407, 20.126], [4.959, 3.844, 22.214], [8.799, 9.09, 21.731], [4.741, 3.831, 20.206], [4.461, 7.283, 19.996], [0.825, 2.096, 21.926], [4.959, 7.342, 22.216], [10.074, 8.72, 18.008], [5.748, 7.292, 17.694], [7.586, 4.057, 19.096], [1.622, 9.028, 16.543], [3.83, 7.673, 16.938], [2.478, 0.541, 19.202], [6.623, 1.6, 14.524], [2.334, 7.037, 12.354], [7.447, 0.334, 15.257], [7.691, 9.692, 17.624], [7.414, 7.247, 19.022], [9.791, 7.392, 20.186], [5.265, 9.15, 18.422], [3.63, 0.01, 11.698], [8.354, 10.454, 16.431], [8.635, 0.286, 10.599], [1.738, 6.398, 13.584], [1.699, 5.472, 16.73], [3.318, 9.083, 16.054], [0.314, 1.721, 15.842], [3.174, 1.339, 14.105], [2.976, 10.291, 13.301], [9.641, 0.5, 11.938], [10.471, 1.429, 14.161], [3.631, 1.711, 15.765], [1.932, 3.654, 9.392]]}, "structure_after_r2SCAN": {"cell_angstrom": [10.5, 10.5, 29.0], "elements": "Si Si O O Si O O Si O Si Si Si O O O O Si Si O O O O Si O O O O O Si O Si O O O O O Si O Si O Si O O O O O O O O O Si O Si Si Si Si O Si O O O O O Si Si O O O O O O Si O Hf O Hf O O O O O O O O O Hf O Hf Hf O O O O O O Hf Hf O Hf Hf O O O O O O Hf Hf O Hf Hf Hf O O Hf O Hf O O Hf O Hf O O Hf Hf O Hf O O O O O O Hf O O O O Hf O Hf O O O O Ge O O O O O O O Be Ge Be O Ge Ge O Ge O O Ge O", "tags": "0110000100011010001011010101101001010110101110000001011100011110110101012221211111212112122112121111211222211121222122222222121122211122112211111111111111111111111111", "positions_angstrom": [[4.136, 7.156, 6.45], [1.852, 4.6, 15.372], [7.661, 2.11, 10.846], [8.192, 3.64, 8.768], [0.783, 10.255, 6.102], [3.46, 0.611, 9.134], [5.888, 6.121, 8.669], [7.145, 5.413, 11.888], [10.328, 5.417, 8.047], [1.398, 2.364, 6.596], [1.23, 7.497, 6.021], [10.319, 0.184, 13.299], [7.206, 6.778, 10.995], [1.045, 3.868, 6.172], [7.532, 2.949, 13.495], [9.166, 0.664, 8.967], [3.33, 0.616, 7.527], [4.938, 7.411, 9.066], [9.48, 9.498, 14.026], [4.761, 0.127, 6.988], [5.768, 1.477, 12.717], [0.626, 7.386, 14.276], [5.347, 4.935, 7.647], [1.258, 10.082, 12.954], [4.253, 4.158, 8.556], [4.099, 0.342, 16.388], [7.31, 9.97, 7.203], [1.445, 6.598, 9.907], [8.516, 7.763, 10.867], [4.71, 5.647, 6.331], [8.646, 3.447, 10.273], [0.608, 2.029, 7.977], [0.932, 1.259, 5.467], [1.538, 1.358, 10.523], [3.703, 7.352, 8.009], [3.377, 5.133, 10.943], [5.804, 9.42, 7.271], [6.12, 4.138, 11.554], [2.76, 6.648, 10.912], [8.168, 1.87, 6.822], [0.917, 2.465, 9.524], [9.794, 10.191, 6.698], [0.425, 3.743, 15.833], [3.899, 2.576, 10.717], [6.266, 7.316, 15.683], [0.265, 6.257, 5.578], [1.03, 7.616, 7.651], [5.348, 8.243, 6.203], [2.071, 10.156, 7.12], [5.714, 8.797, 8.775], [7.937, 3.423, 7.195], [10.118, 2.918, 10.331], [8.584, 0.428, 7.445], [3.151, 1.135, 10.594], [3.426, 3.923, 9.922], [7.261, 6.261, 14.958], [6.418, 3.913, 7.018], [10.377, 4.962, 6.485], [2.784, 7.264, 5.593], [4.127, 7.46, 10.445], [1.938, 5.132, 13.909], [8.516, 4.637, 11.34], [6.902, 5.806, 13.416], [0.256, 6.779, 8.816], [6.647, 2.703, 12.139], [9.351, 7.622, 12.234], [2.973, 2.084, 6.897], [9.447, 7.43, 9.558], [0.846, 8.879, 5.251], [7.884, 9.282, 10.662], [8.918, 4.305, 6.24], [9.694, 7.873, 13.842], [3.515, 0.609, 23.458], [10.135, 7.607, 21.995], [6.001, 2.357, 21.695], [0.941, 7.504, 17.567], [5.999, 5.856, 21.702], [5.053, 5.605, 17.857], [4.904, 2.416, 17.93], [9.938, 4.228, 19.826], [8.652, 7.063, 14.782], [7.486, 2.219, 17.553], [0.75, 9.355, 21.702], [5.352, 2.547, 15.438], [0.748, 5.858, 21.708], [0.775, 10.632, 17.936], [1.782, 8.891, 18.836], [2.222, 2.358, 23.087], [6.281, 3.912, 17.348], [8.764, 4.106, 23.463], [8.724, 2.362, 21.499], [7.462, 0.685, 19.659], [9.974, 0.461, 19.623], [3.477, 2.364, 21.503], [2.392, 3.862, 18.818], [10.135, 4.107, 21.992], [3.564, 2.376, 19.415], [1.696, 6.25, 18.976], [0.636, 4.423, 18.05], [8.734, 2.38, 19.225], [6.0, 9.356, 21.699], [1.756, 1.402, 16.379], [9.854, 6.033, 17.794], [3.476, 9.355, 21.506], [3.513, 4.106, 23.461], [8.722, 5.856, 21.506], [2.221, 5.856, 23.091], [3.566, 9.442, 19.43], [3.611, 9.154, 14.238], [8.608, 9.294, 19.228], [2.221, 9.355, 23.09], [6.15, 0.68, 18.182], [8.764, 0.609, 23.453], [8.762, 7.607, 23.465], [7.47, 9.355, 23.087], [3.074, 3.615, 15.836], [10.138, 0.607, 21.986], [6.322, 4.106, 23.512], [3.472, 5.856, 21.505], [7.472, 2.358, 23.083], [3.512, 7.606, 23.46], [4.888, 0.607, 21.988], [6.325, 0.609, 23.512], [1.072, 4.105, 23.518], [3.567, 5.676, 19.361], [7.47, 5.855, 23.09], [7.225, 4.949, 15.93], [8.634, 5.992, 19.39], [1.075, 0.608, 23.513], [1.072, 7.609, 23.522], [6.322, 7.607, 23.515], [9.732, 0.698, 16.453], [10.365, 2.514, 18.041], [4.762, 0.664, 19.898], [4.884, 4.106, 21.987], [8.724, 9.353, 21.504], [4.663, 4.079, 19.976], [4.392, 7.527, 19.781], [0.75, 2.359, 21.699], [4.885, 7.605, 21.989], [9.99, 8.956, 17.799], [5.682, 7.526, 17.537], [7.5, 4.292, 18.927], [1.54, 9.262, 16.35], [3.714, 7.901, 16.892], [2.395, 0.775, 19.012], [6.508, 1.75, 14.391], [2.325, 7.215, 12.3], [7.314, 0.463, 15.098], [7.614, 9.906, 17.444], [7.343, 7.478, 18.828], [9.722, 7.639, 19.958], [5.226, 9.382, 18.249], [3.607, 0.033, 11.652], [8.285, 10.621, 16.235], [8.583, 0.357, 10.583], [1.658, 6.582, 13.486], [1.663, 5.706, 16.553], [3.253, 9.292, 15.95], [0.21, 1.974, 15.728], [3.119, 1.491, 13.97], [2.929, 10.41, 13.242], [9.621, 0.589, 11.881], [10.416, 1.617, 14.046], [3.534, 1.915, 15.63], [1.923, 3.691, 9.369]]}, "run_times": ["melt and quench of 2 cells with the learned potential PET-MAD, 64 runs (166 atoms): 2,776 to 7,722 s each on 4 vCPUs (AMD EPYC, Intel Xeon).", "r²SCAN relaxation, 128 runs (166 atoms): 108 to 814 s each on 16 vCPUs (AMD EPYC, Intel Xeon).", "HSE06 single point, 4 runs (166 atoms): 473 to 689 s each on 16 vCPUs (AMD EPYC)."]}